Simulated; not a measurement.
{"formula": "Sr3Mg4Pt4", "space_group": "Immm", "property": "orbital make-up of the electronic states", "method": {"name": "r²SCAN, with Löwdin's projections of the states", "program": "our DFT code", "known_error": "In our tests on 61 crystals, our DFT code and VASP agreed within 0.05 eV on a centre and 1 point on a share nine times in ten, but another choice of orbitals often changes a share by 10 to 60% of itself, and typically moves a centre by 0.1 eV, or by 0.3 for an early metal's d and 0.7 for a metal's p."}, "notes": ["Our DFT code projects the states on free atoms' orbitals, made orthogonal by Löwdin's method, and our own script averages over energy, so counts and shares are approximate.", "A shell's centre is the mean energy of the middle 80% of its filled states, over all its element's atoms, and its marks are the means around their 10% and 90% points. Its count includes its share of the bonds, so a formally empty shell has one too.", "Energies are from the Fermi level, and states are counted down to −12 eV. A shell may have gaps between its marks, so its centre is a mean and needn't be a level. Weight in a distant band can pull a mark far out, and the centre too.", "Densities of states are of both spins, and are converged to about 5%, except beside narrow peaks and in dips. Those at the Fermi level are averaged over about 0.1 eV, so beside a steep edge they take in its tail.", "The empty d shell of Sr is projected on for the shares, and not for the counts.", "The d shell of Sr is wide enough to take in part of the neighbours' states, so its weight at the Fermi level can be too high.", "These states are calculated without spin–orbit coupling, which would split Pt 5d."], "caution": "Some of these results are doubtful; see the notes after them.", "structure": {"cell": {"a": 4.39, "b": 7.779, "c": 14.699}, "sites": [["Sr", "2a", 0, 0, 0], ["Sr", "4j", 0.5, 0, 0.3816], ["Mg", "8l", 0, 0.3061, 0.3254], ["Pt", "4h", 0, 0.1802, 0.5], ["Pt", "4i", 0, 0, 0.2223]], "relaxed_in": "r²SCAN", "starting_structure": "a calculated one from the Alexandria database"}, "values": {"filled_shells": {"Pt 5d": {"electrons_per_atom": 9.5, "centre_eV": -3.0, "lower_mark_eV": -3.8, "upper_mark_eV": -2.0}}, "states_at_the_fermi_level_per_eV_per_atom": 0.34, "mean_states_per_eV_per_atom_in_ranges_from_the_fermi_level": {"−1.5 to 0 eV": 0.3, "−0.3 to 0 eV": 0.26, "0 to 0.3 eV": 0.43, "0 to 1.5 eV": 0.52}, "shares_at_the_fermi_level_percent": {"Sr 4d": 29, "Pt 5d": 14, "the rest": 57}, "states_at_the_fermi_level_per_eV_per_atom_of_its_element": {"Sr 4d": 0.36, "Pt 5d": 0.13}}, "ground_state": {"method": "r²SCAN", "program": "our DFT code", "energy_above_hull_meV_per_atom": 35, "magnetic_order": "none"}, "notes_on_the_results": {"notes": ["Within 1.5 eV of the Fermi level the density of states, per eV and atom and averaged over about 0.1 eV, is highest (0.75) at +1.30 eV. Within 1.5 eV of the Fermi level it is lowest (0.22) at −0.95 eV.", "The rest of the states lies in shells that aren't named, such as most elements' outer s, or in no orbital, as between the atoms. At the Fermi level it is so large that the named shells are a poor description. Most metals' empty p shells aren't projected on, so their neighbours' counts and shares take in part of that weight."]}, "run_times": {"this_property": ["Our DFT code, r²SCAN single point with density of states, 2 runs (11 atoms, 9×9×9 k-mesh, 16×16×16 k-mesh for the density of states): 61 s each on 16 vCPUs (AMD EPYC).", "Of these, the runs added for the analysis of the shells (methods run: r²SCAN) used 16 vCPU-minutes.", "Of these, the runs added for the analysis of the Fermi level (methods run: r²SCAN) used 16 vCPU-minutes.", "A calculation may also rest on runs that weren't added for it."]}}